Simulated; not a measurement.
{"film": "amorphous In–Ga–Zn oxide (In:Ga:Zn = 2:1:1)", "defect": "one added H", "method": "Plane-wave PAW DFT in VASP 6.6.1, with the potentials In_d, Ga_d_GW, Zn, O and H, at 450 eV, in a periodic amorphous cell of about 72 metal atoms, made self-consistent at the one k-point (¼, ¼, ¼). Each run begins with a rough one in PBEsol, which in a charged cell gives a BRMIX warning, as it starts from neutral atoms. Every run is a single point at a structure that r²SCAN relaxed in our DFT code, in a cell that a learned potential had quenched. A defect's structure is a minimum from a search about one site. It needn't be the lowest there, nor its charge the stable one. The cell has one defect for about 100 O, and a uniform background cancels any charge. Its O are matched to the perfect film's by the least movement, which also names any vacant site, and a distance from the defect is from the nearest of that site and its H. r²SCAN and LAK are meta-GGAs, and HSE06 is a screened hybrid. A shift is a core electron's binding energy, as XPS sees it, less its element's mean in the perfect cell. An initial-state shift has no hole, and is that of the depth of r²SCAN's 1s level, for the metals too. A shift with the hole comes from the cost in total energy of taking an electron from one atom's O 1s, In 3d, Ga 2p or Zn 2p shell and out of the cell, while the valence electrons relax, without spin, and the atoms and the other core electrons are held. That cost less the 1s level's depth is set against its mean over eight O, or two atoms of that metal, drawn at random from the perfect cell, and the difference is added to the initial-state shift. A defect's cell is aligned with the perfect one on the levels of the half of the atoms that lie furthest from the defect. The atoms described are any hydroxyl's O, the nearest metal to any H on metal and, where electrons are trapped, the nearby metal or pair of metals whose spheres gain most s electrons in r²SCAN. Beside an H, those must also match the metals that hold the electrons in our DFT code. If that leaves no O or no metal, the most changed one is added, which is that within 4 Å whose 1s level the defect moves most, up or down. In, Ga and Zn count as bonded to O within 2.65, 2.35 and 2.5 Å, and to H within 2.45, 2.2 and 2.25, and H to O within 1.3.", "film's_making": "The film is modelled by 8 cubic, periodic and stoichiometric cells of 171 atoms, with no surface and no hydrogen of their own. A learned potential cooled each from a melt, at 10 K/ps from 1,900 to 700 K, at no pressure. r²SCAN relaxed the cells to zero pressure, though a cube keeps a shear stress of about 1 GPa, and aged them: it put a vacancy (neutral, and +2) or a proton at each O, or a hydride beside each metal atom, relaxed, undid that and relaxed again, and kept any form that was over 0.04 eV lower with no O–O or metal–metal bond. A wider search can still find lower ones. A sputtered or ALD film isn't made so, and its structure may differ.", "known_errors": "An initial-state shift can have the wrong sign beside a defect: in our first 450 or so defects, r²SCAN's hole added 0.4 to 1.0 eV at a hydroxyl, and took 0.3 to 1.0 eV from a metal with trapped electrons, 0.2 ± 0.1 from a hydride's metal and 0.1 ± 0.2 from an O beside a vacancy. Beside a charged defect that was alone, with no free carriers, the shifts would be roughly 0.2 eV higher for each positive charge and lower for each negative one, which can be 100% of them, and that isn't added. The few drawn atoms leave the zero of the shifts with a hole unsure by about 0.04 eV, or 8% of a shift of 0.5 eV. In five defects' cells, a cutoff of 600 eV or four k-points moved r²SCAN's shifts by at most 0.01 eV, or 2% of their mean size. Between gases, such shifts were within about 5% of those of PySCF with all electrons, though each metal had only two or three gases. No larger cell was tried, and no second code has repeated a film.", "lab_check": "Against hydroxyls' measured O 1s shifts in eight crystalline hydroxides and oxyhydroxides, r²SCAN's were 14% (0.16 eV) off on average, mostly too small, which passes our bar of 25%. LAK's and HSE06's were 12% off. In amorphous InGaZnO₄, ZnGa₂O₄ and ZnAl₂O₄, seven separations of O 1s from a metal's line, less the same in that metal's own oxide, were 92% (0.23 eV) off in r²SCAN, which misses that bar, though the sources themselves scatter by 0.1 to 0.3 eV. The shifts of metal–metal bonds in GaSe and InSe had the right sign and were 33% too small, but are too few for a test. No shift at a vacancy or a hydride was checked.", "series": "XPS shifts: added H atoms in amorphous In–Ga–Zn oxide (In:Ga:Zn = 2:1:1)", "cell": {"name": "cell 2, site 107", "atoms_with_no_defect": "In36 Ga18 Zn18 O99", "side_Å": 13.01, "film's_density_g/cm³": 6.1}, "charge": "+1", "hydrogen_is": "a hydroxyl", "atoms_within_4_Å_of_the_defect_or_described_below,_by_their_numbers_in_this_cell,_xyz_in_Å": "H 171: 0.00 0.00 0.00; O 98: 0.76 0.59 0.05; Zn 64: 0.35 1.39 1.85; O 116: -1.37 0.43 1.97; O 119: -1.25 -2.16 -0.28; In 5: 2.34 -0.70 -0.84; O 107: 0.70 -1.45 -2.10; In 6: -1.36 -0.78 -2.21; O 92: 1.52 -2.26 0.48; O 82: -1.03 1.32 -2.37; In 17: -2.46 -1.16 1.08; In 10: 0.92 2.24 -1.64; O 154: -2.86 0.03 -0.74; In 30: -2.32 2.07 -0.67; O 118: -0.49 3.17 -0.20; In 4: 1.51 -1.60 2.53; O 168: 2.48 0.92 -2.14; In 31: 0.43 -3.30 -1.07; O 81: 1.44 0.41 3.21; O 80: 3.71 0.23 0.45; O 85: -0.50 -2.23 3.01", "atoms": [{"line": "O 1s of atom 98", "is": "a hydroxyl's O", "neighbours_(and_how_many_O_each_metal_has)": "Zn at 2.01 Å (4 O), In at 2.22 Å (6 O), In at 2.37 Å (7 O); H at 0.967 Å", "from_the_defect_Å": 0.97, "in_the_perfect_film": "Zn at 1.90 Å (4 O), In at 2.09 Å (6 O), In at 2.15 Å (7 O)", "moved_from_there_Å": 0.23, "initial-state_shift_in_r²SCAN_eV": 1.03, "of_which_the_change_from_the_perfect_film_eV": 1.76, "shift_with_the_hole_eV": {"r²SCAN": 1.77, "LAK": 1.93, "HSE06": 1.78}}, {"line": "In 3d of atom 5", "is": "the most changed metal within 4 Å", "neighbours": "O at 2.08, 2.10, 2.20, 2.20, 2.22 and 2.35 Å; nearest metal Ga at 3.05 Å", "from_the_defect_Å": 2.58, "in_the_perfect_film": "O at 2.09, 2.10, 2.11, 2.19, 2.19 and 2.61 Å; nearest metal Ga at 3.15 Å", "moved_from_there_Å": 0.26, "initial-state_shift_in_r²SCAN_eV": 0.07, "of_which_the_change_from_the_perfect_film_eV": 0.35, "shift_with_the_hole_eV": {"r²SCAN": 0.06, "LAK": 0.09, "HSE06": 0.05}}], "other_atoms_within_4_Å": {"columns": "the atom (and its neighbours), its distance from the defect in Å, its initial-state shift in r²SCAN, and the change in that from the perfect film, in eV", "rows": ["Zn 64 (4 O) 2.34 0.11 0.35", "O 116 (InGaZn) 2.44 -0.09 0.13", "O 119 (In4) 2.51 -0.02 0.12", "O 107 (In3Zn) 2.65 0.28 0.06", "In 6 (6 O) 2.71 0.23 0.09", "O 92 (In3Ga) 2.76 0.34 -0.01", "O 82 (In3Ga) 2.90 0.40 0.19", "In 17 (5 O, was 4 O) 2.93 0.25 0.05", "In 10 (7 O) 2.93 0.10 0.32", "O 154 (In4) 2.96 0.15 0.08", "In 30 (5 O) 3.18 0.22 0.06", "O 118 (In3Ga) 3.21 -0.47 0.12", "In 4 (5 O) 3.36 0.29 -0.01", "O 168 (In2Ga) 3.41 0.06 0.24", "In 31 (6 O) 3.50 0.01 0.06", "O 81 (InZn3) 3.54 0.05 0.05", "O 80 (In2Zn) 3.74 -0.29 0.04", "O 85 (In2Zn) 3.77 0.18 -0.13"]}, "initial-state_shifts_in_r²SCAN_of_the_cell's_98_O_other_than_a_hydroxyl's": {"mean_change_from_the_perfect_film_of_the_11_within_4_Å_eV": 0.08, "greatest_eV": {"here": 1.23, "at_the_same_sites_in_the_perfect_film": 1.22}, "number_over_+0.8_eV": {"here": 1, "at_the_same_sites_in_the_perfect_film": 1}}, "rough_addition_to_the_shifts_beside_the_defect_if_it_were_alone,_with_no_background_or_free_carriers,_as_a_point_charge_in_the_film's_calculated_static_permittivity_eV": 0.19, "mean_seconds_for_one_hole_on_16_vCPUs,_with_the_last_two_starting_from_r²SCAN's_orbitals": {"the start in PBEsol": 255, "r²SCAN": 482, "LAK": 544, "HSE06": 2842}, "run_times": ["r²SCAN ground state, with core levels and field gradients, in VASP, 2 runs (171 to 172 atoms): 487 to 510 s each on 16 vCPUs (AMD EPYC).", "single points with a core hole in r²SCAN, then LAK, then HSE06, in VASP, 2 runs (172 atoms): 4,053 to 4,196 s each on 16 vCPUs (AMD EPYC, Intel Xeon).", "LAK ground state, with core levels and field gradients, in VASP (172 atoms): 799 s on 16 vCPUs (AMD EPYC).", "HSE06 ground state, with core levels and field gradients, in VASP (172 atoms): 2,086 s on 16 vCPUs (AMD EPYC)."]}